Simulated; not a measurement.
{"material": "amorphous Ge₄₈Te₃₄Se₁₈", "nominal_atomic_percent": {"Ge": 48.0, "Se": 18.0, "Te": 34.0}, "how_its_cells_were_made": "A learned potential (a NEP) cooled 6 melts of about 100 atoms (starting temperature 1200 K) at 0.7 to 2.1 K/ps, under 0.3 GPa, and another, PET-MAD, annealed them. VASP, in r²SCAN+rVV10 without spin, then relaxed each glass's atoms and volume at 0 K. The melts were cooled under a load, which was chosen to bring six trial glasses near their measured densities. So fast a quench leaves more disorder than a real glass has, and the composition may really crystallise or unmix.", "cell": "Number 2 of 6. One cell's values scatter about the glass's.", "atoms_in_the_cell": {"Ge": 48, "Se": 18, "Te": 34}, "structure": {"method": "A learned potential's quench, last relaxed in r²SCAN+rVV10 by our DFT code.", "cubic_cell_side_angstrom": 14.345, "positions_angstrom": {"Ge": [[7.23, 4.11, 5.29], [8.98, 13.91, 13.21], [11.82, 1.96, 8.21], [1.67, 4.22, 8.01], [9.44, 3.04, 8.08], [5.75, 4.75, 10.82], [3.48, 7.9, 5.96], [2.62, 1.44, 5.26], [0.91, 0.41, 10.43], [6.14, 12.37, 2.04], [0.14, 3.74, 3.1], [8.68, 9.94, 8.95], [7.55, 0.73, 4.83], [14.07, 7.87, 12.12], [6.13, 10.61, 9.2], [1.35, 8.72, 9.05], [9.09, 6.33, 13.12], [12.29, 1.47, 12.37], [3.01, 13.13, 12.18], [14.02, 10.57, 1.27], [8.77, 7.48, 3.02], [14.28, 13.81, 3.95], [6.0, 6.78, 9.18], [0.18, 13.62, 13.96], [9.23, 13.26, 8.72], [8.28, 4.9, 0.81], [10.83, 12.41, 5.84], [2.28, 5.0, 2.43], [8.52, 6.36, 9.38], [8.26, 6.43, 5.47], [7.08, 2.54, 0.85], [8.24, 9.82, 4.5], [6.4, 0.38, 7.06], [0.7, 8.04, 3.47], [12.07, 3.04, 0.11], [3.6, 5.52, 13.63], [1.0, 11.0, 5.68], [11.83, 7.21, 1.3], [0.6, 11.22, 11.34], [8.14, 13.53, 2.9], [13.32, 2.14, 6.24], [2.69, 12.7, 7.19], [13.31, 6.21, 13.87], [3.38, 3.62, 6.27], [4.56, 13.8, 8.66], [4.15, 3.01, 11.76], [5.01, 13.55, 13.7], [12.11, 9.68, 9.59]], "Se": [[13.1, 11.67, 4.94], [5.87, 5.94, 12.97], [12.92, 13.44, 12.16], [14.33, 4.12, 0.1], [6.84, 6.37, 2.06], [2.48, 4.91, 11.63], [9.39, 11.73, 10.51], [0.85, 0.76, 6.82], [1.68, 1.73, 3.07], [14.18, 10.98, 8.94], [12.4, 1.08, 4.32], [6.38, 11.61, 14.15], [3.9, 13.75, 5.21], [4.49, 14.05, 1.69], [5.92, 12.76, 10.37], [10.02, 1.32, 11.74], [1.84, 11.96, 14.11], [8.05, 0.99, 8.88]], "Te": [[9.32, 0.97, 1.36], [13.5, 2.63, 10.18], [12.68, 10.04, 12.54], [12.5, 8.99, 3.13], [6.67, 0.98, 12.65], [10.51, 5.27, 2.59], [1.72, 1.21, 12.98], [9.44, 2.56, 5.32], [6.03, 2.51, 3.53], [10.7, 9.88, 6.97], [11.38, 4.94, 12.58], [9.8, 11.54, 3.06], [5.79, 3.38, 7.42], [3.98, 5.47, 4.47], [3.29, 1.7, 9.53], [9.84, 8.51, 0.3], [12.9, 13.17, 1.61], [2.15, 8.78, 11.77], [6.52, 7.97, 6.7], [7.81, 12.27, 6.73], [1.85, 10.47, 3.09], [3.85, 10.38, 7.8], [5.64, 8.74, 10.96], [3.13, 6.52, 8.31], [3.8, 3.47, 0.86], [14.25, 4.59, 5.83], [8.35, 4.19, 10.84], [0.62, 8.33, 6.19], [5.74, 10.42, 3.7], [9.54, 8.2, 10.93], [11.8, 13.68, 8.37], [13.43, 7.13, 9.67], [10.18, 5.99, 7.33], [2.43, 7.21, 0.91]]}}, "density": {"method": "The volume that VASP's r²SCAN+rVV10 gave after the learned potential's quench.", "known_error": "It was about 4% under the measured density in 32 chalcogenide glasses and films.", "g_per_cm3": 5.2}, "thermal_conductivity": {"method": "Calculated by the harmonic theory of Allen and Feldman, in r²SCAN+rVV10 without spin, by our plane-wave PAW DFT code. That relaxed the cell's atoms again at its volume, to 0.003 eV/Å, and found its force constants by perturbation theory, at 300 eV and Γ. They were interpolated to 4×4×4 wavevectors. The long-ranged forces of the Born charges are left out in this cell, where the filled and empty levels at that k-point, which may be a defect's, lie within 0.5 eV, and the levels there are smeared by 0.05 eV. A mode's diffusivity sums its couplings to the others by the heat flux, and we gave that sum's delta function a Gaussian's standard deviation of 0.35 meV, which is four spacings of the lower half of the modes. The modes have Bose–Einstein statistics, and the structure is frozen at every temperature. Anharmonicity, the long free paths of sound waves, any electrons' heat and a film's interfaces are left out.", "known_error": "It usually reads low, and it failed its check on changes. For about 35 chalcogenide glasses and films at room temperature, it gave a median of about 0.75 of the measured value, and 0.6 to 1.15 for eight in ten. Most bulk selenides read about 0.7, as did Ge₂Sb₂Te₅, the best-measured film, while one laboratory's films and two Te-rich glasses mostly read high. It followed the changes among bulk Ge–Ga–Se glasses, but among like tellurides it did worse than assuming none. Other temperatures are unchecked, and many such glasses soften or crystallise below 600 K.", "at_300_k_w_per_m_k": 0.168, "along_x_y_and_z_at_300_k_w_per_m_k": [0.165, 0.16, 0.179], "by_temperature_w_per_m_k": {"100 K": 0.154, "150 K": 0.162, "200 K": 0.166, "250 K": 0.167, "300 K": 0.168, "400 K": 0.169, "500 K": 0.169, "600 K": 0.169}}, "notes_on_the_results": {"remarks": ["1 of the 6 melts showed Bragg peaks at first, and ended amorphous only when cooled again, faster."]}, "run_times": ["r²SCAN+rVV10 relaxation, perturbation theory and Allen–Feldman sums in our DFT code (100 atoms): 1,167 s on 16 vCPUs (AMD EPYC)."]}